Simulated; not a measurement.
{"formula": "Ce2PuTaN6", "space_group": "P2_1/c", "property": "effective masses", "method": {"name": "r²SCAN without spin–orbit coupling or phonons, as the bare bands' conductivity masses, averaged over each edge's carriers at 300 K", "program": "The DFT code and BoltzTraP2 26.3.1", "known_error": "We have no test on magnets or on bands as narrow as its electrons', whose masses depend strongly on the functional, and whose real carriers often hop as small polarons."}, "notes": ["A carrier's mass is the harmonic mean over directions.", "The distance to the next band is the least at one k-point, among the states within 0.1 eV of the edge.", "A density-of-states mass is that of one band with both spins which would hold as many carriers.", "The moments are held in their order, which a real crystal may have lost at 300 K. Another order, even of nearly the same energy, can halve or double a heavy mass.", "In reality an actinide's 5f bands are much changed by spin–orbit coupling and by correlation, which are left out, so the figures for any edge that is made of them are only a rough guide.", "Coordinates of k are in the reciprocal axes of the conventional cell.", "The remaining notes are on the crystal's structure and ground state.", "A partly filled 5f shell has several states in r²SCAN, and a calculation can end in one that is up to 0.1 eV per atom above the lowest, with another gap and another ranking of the magnetic orders.", "r²SCAN puts the filled 5f levels of plutonium too high and the empty ones too low, so the real gap may be much wider than r²SCAN's.", "With spin–orbit coupling a gap in r²SCAN is usually too narrow, so it needn't be nearer the real one than the gap without.", "r²SCAN can choose the wrong magnetic order, or give one to a crystal that really has none."], "caution": "Some of these results are doubtful; see the notes after them.", "values": {"electron_mass_mₑ": 11, "electron_masses_by_direction_mₑ": {"at 8° from a": 7.5, "along b": 10, "at 8° from the normal to the ab plane": 23}, "electron_density_of_states_mass_mₑ": 7.3, "effective_density_of_conduction_states_at_300_K_per_cm3": 4.9e+20, "conduction_bottom_at": "zone-boundary point k = (0.5, 0, 0)", "distance_to_the_next_conduction_band_of_its_spin_eV": 0.0, "distance_to_the_conduction_bottom_of_the_other_spin_eV": 0.13, "hole_mass_mₑ": 2.5, "hole_masses_by_direction_mₑ": {"along b": 1.9, "at 11° from a": 2.3, "at 11° from the normal to the ab plane": 3.9}, "hole_density_of_states_mass_mₑ": 5.5, "effective_density_of_valence_states_at_300_K_per_cm3": 3.2e+20, "valence_top_at": "near k = (0.33, 0.38, −0.13)", "distance_to_the_next_valence_band_of_its_spin_eV": 0.0, "distance_to_the_valence_top_of_the_other_spin_eV": 0.47}, "structure": {"cell": {"a": 5.694, "b": 5.798, "c": 9.955, "beta": 124.6}, "sites": [["Ce", "4e", 0.2586, 0.0424, 0.7484], ["Pu", "2a", 0, 0, 0], ["Ta", "2d", 0.5, 0, 0.5], ["N", "4e", 0.1427, 0.0409, 0.2596], ["N", "4e", 0.2654, 0.6921, 0.0601], ["N", "4e", 0.3718, 0.2021, 0.0636]], "relaxed_in": "r²SCAN", "starting_structure": "a calculated one from the Alexandria database"}, "ground_state": {"method": "r²SCAN", "program": "dft", "energy_above_hull_meV_per_atom": 66, "magnetic_order": "ferromagnetic"}, "notes_on_the_results": {"notes": ["The gap of these bands, 0.55 eV, is well under HSE06's, 1.59, so their edges may be other states than the real ones, or have other shapes.", "The conduction band may be cerium's 4f, which r²SCAN misplaces.", "The remaining notes are on the crystal's structure and ground state.", "The ground state's moments on plutonium are the spins alone, without the orbital moments that spin–orbit coupling brings. The real moments on plutonium, and their order, may be quite different, or they may vanish."]}, "run_times": {"this_property": ["r²SCAN single point with band energies, 7 runs (20 atoms, 160 k-points, spin-polarised): from 7.1 min to 13 min (both of those: bands at 320 k-points) on 16 vCPUs (Intel Xeon), summing to 71 min.", "BoltzTraP2, band interpolation and Boltzmann transport (20 atoms, 45 bands, 662 irreducible k-points): 50 s on 4 vCPUs (Intel Xeon).", "Together these used 19 vCPU-hours."]}}